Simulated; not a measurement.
{"formula": "Cu3VO4", "space_group": "I-42m", "property": "Seebeck coefficient against doping and temperature", "of": {"carriers": "holes"}, "method": {"name": "Boltzmann equation at a constant relaxation time, on r²SCAN's bands with spin–orbit coupling", "program": "The DFT code and BoltzTraP2 26.3.1", "known_error": "In our tests on 18 doped crystals with gaps under 1 eV in r²SCAN, it missed 76 measured coefficients by 24 μV/K in the median, and nine in ten by under 100."}, "notes": ["BoltzTraP2 interpolated the bands from 103 k-points that symmetry leaves distinct, and misses further points near the edges by about 1 meV.", "The undoped values hang on the gap, and the coefficient above all on the assumption that electrons and holes have the same relaxation time. At 300 K they hold only for a perfect crystal, since a real one's defects can outnumber so few carriers.", "Each mass is that of one parabolic band with as many holes and the same conductivity or Seebeck coefficient. Those are of the holes alone, and count the undoped crystal's own among them.", "The values without an axis are for grains of all orientations side by side.", "While one sign of carrier conducts, the coefficient depends on how the relaxation time changes with energy, and not on its length. The second set of values has scattering in proportion to the density of states, which in doped crystals missed measurements by more, nearly always falling short, and sometimes had the wrong sign.", "Doping only moves the Fermi level in the static crystal's bands, which is crude at 10²¹ per cm³. Phonon drag and polarons are left out, and whether the crystal can be so doped or so heated isn't calculated.", "The remaining notes are on the crystal's structure and ground state.", "A real form can lie above another if it is made at high pressure or temperature. DFT can also misrank two forms, as r²SCAN puts rutile above anatase, and hcp Co above bcc.", "r²SCAN binds monovalent Cu in oxides too weakly against divalent Cu and the metal, by about 0.1 eV for each Cu atom in our test against measurement. So it makes Cu₂O unstable against CuO and Cu, though the real one is stable.", "r²SCAN puts Cu's and Ag's filled d levels too high, so such a compound's gap is typically 0.8 to 1.5 eV too narrow, and can close."], "caution": "Some of these results are doubtful; see the notes after them.", "structure": {"cell": {"a": 4.535, "c": 8.928}, "sites": [["Cu", "2a", 0, 0, 0], ["Cu", "4d", 0, 0.5, 0.25], ["V", "2b", 0, 0, 0.5], ["O", "8i", 0.2242, 0.2242, 0.3866]], "relaxed_in": "r²SCAN", "starting_structure": "a calculated one from the Materials Project"}, "values": {"net_doping_per_cm3": [1e+18, 1e+19, 1e+20, 1e+21], "seebeck_coefficient_microvolt_per_K": {"300 K": [709, 514, 318, 141], "600 K": [-239, 114, 393, 210], "900 K": [-209, -196, 80, 243]}, "seebeck_coefficient_with_scattering_by_density_of_states_microvolt_per_K": {"300 K": [559, 437, 244, 74], "600 K": [-359, -409, 89, 145], "900 K": [-231, -242, -308, 10]}, "seebeck_coefficient_by_axis_microvolt_per_K": {"a": {"300 K": [707, 512, 316, 140], "600 K": [-249, 99, 395, 214], "900 K": [-217, -204, 70, 248]}, "c": {"300 K": [714, 518, 322, 143], "600 K": [-220, 142, 389, 204], "900 K": [-194, -179, 100, 235]}}, "conductivity_over_relaxation_time_1e18_per_ohm_m_s": {"300 K": [0.011, 0.11, 1.1, 9.2], "600 K": [0.17, 0.13, 0.65, 5.8], "900 K": [1.3, 1.1, 0.79, 3.9]}, "conductivity_over_relaxation_time_by_axis_1e18_per_ohm_m_s": {"a": {"300 K": [0.01, 0.1, 1.0, 8.5], "600 K": [0.17, 0.13, 0.6, 5.4], "900 K": [1.3, 1.1, 0.77, 3.7]}, "c": {"300 K": [0.012, 0.12, 1.2, 11], "600 K": [0.18, 0.14, 0.73, 6.5], "900 K": [1.2, 1.1, 0.82, 4.2]}}, "undoped_seebeck_coefficient_microvolt_per_K": {"300 K": -417, "600 K": -264, "900 K": -210}, "undoped_seebeck_coefficient_with_scattering_by_density_of_states_microvolt_per_K": {"300 K": -700, "600 K": -349, "900 K": -230}, "undoped_seebeck_coefficient_by_axis_microvolt_per_K": {"a": {"300 K": -432, "600 K": -272, "900 K": -218}, "c": {"300 K": -389, "600 K": -247, "900 K": -196}}, "undoped_conductivity_over_relaxation_time_1e18_per_ohm_m_s": {"300 K": 0.0011, "600 K": 0.19, "900 K": 1.3}, "undoped_conductivity_over_relaxation_time_by_axis_1e18_per_ohm_m_s": {"a": {"300 K": 0.0011, "600 K": 0.19, "900 K": 1.3}, "c": {"300 K": 0.0012, "600 K": 0.2, "900 K": 1.3}}, "undoped_carriers_of_each_sign_per_cm3": {"300 K": 2e+16, "600 K": 3.8e+18, "900 K": 2.9e+19}, "fermi_level_below_the_valence_band_top_eV": {"300 K": [-0.15, -0.09, -0.03, 0.05], "600 K": [-0.3, -0.25, -0.13, -0.01], "900 K": [-0.36, -0.35, -0.26, -0.08]}, "conductivity_mass_in_electron_masses": {"300 K": [2.6, 2.6, 2.6, 3.0], "600 K": [4.4, 4.4, 4.4, 4.9], "900 K": [6.8, 6.8, 6.8, 7.3]}, "seebeck_mass_in_electron_masses": {"300 K": [5.4, 5.5, 5.5, 5.6], "600 K": [5.4, 5.4, 5.4, 5.2], "900 K": [5.0, 5.0, 5.0, 4.9]}, "highest_power_factor_over_relaxation_time_1e10_W_per_m_K2_s": {"300 K": 19, "600 K": 25, "900 K": 23}, "doping_at_that_power_factor_per_cm3": {"300 K": 8e+20, "600 K": 1e+21, "900 K": 1e+21}, "seebeck_coefficient_at_that_power_factor_microvolt_per_K": {"300 K": 160, "600 K": 210, "900 K": 243}, "gap_of_these_bands_eV": 0.42}, "ground_state": {"method": "r²SCAN", "program": "dft", "energy_above_hull_meV_per_atom": 53, "magnetic_order": "none"}, "notes_on_the_results": {"notes": ["The undoped crystal's own electrons and holes change the coefficient by 10 μV/K or more up to 10²⁰ per cm³ at 600 K and up to 10²⁰ at 900 K, and the second set's often at heavier doping and lower temperature too. Those values, of which some even have their sign reversed, hang on the gap, and on giving electrons and holes the same relaxation time. r²SCAN usually makes a gap too narrow. HSE06 gives these bands a gap of 1.79 eV.", "The bands have a gap of 0.42 eV, against a gap of 0.43 eV without spin–orbit coupling.", "Within 0.3 eV of their top, the valence bands have maxima at a point near k = (0.44, 0, 0) (4 valleys), at the zone-boundary point k = (0.5, 0.5, 0.5) (2 valleys, 0.14 eV lower), at the zone-boundary point k = (0, 0, 1) (one valley, with one spin, 0.18 eV lower), at a point near k = (0.46, 0.24, 0.51) (8 valleys, with one spin, 0.25 eV lower) and further off at other points. Here k is in the reciprocal axes of the conventional cell. Valleys with a barrier of under 15 meV between them count as one. Where the coupling parts the spins, a valley that is named for a point may lie beside it.", "The highest power factor is sought among the dopings of 10¹⁷ to 10²¹ per cm³ that give the coefficient the carriers' own sign, and leave the Fermi level within 0.5 eV of the gap. At 600 and 900 K it is still rising at one of those limits.", "The remaining notes are on the crystal's structure and ground state.", "Another structure of this formula, one built by analogy with a form of Ag₃VO₄, in space group C2/c, lies 24 meV per atom below the crystal."]}, "run_times": {"this_property": ["r²SCAN+SOC single point with band energies, 2 runs (8 atoms, 200 k-points): 10 s (bands at 50 k-points) and 12 s (bands at 77 k-points) on 16 vCPUs (AMD EPYC).", "r²SCAN+SOC single point with band energies (8 atoms, 200 k-points, bands at 12 k-points): 18 s on 4 vCPUs (AMD EPYC).", "BoltzTraP2, band interpolation and Boltzmann transport (8 atoms, 22 bands, 103 irreducible k-points): 16 s on 4 vCPUs (AMD EPYC).", "BoltzTraP2, band interpolation and search for valleys (8 atoms, 22 bands, 103 irreducible k-points): 4 s on 4 vCPUs (AMD EPYC).", "Together these used 8.4 vCPU-minutes."]}}